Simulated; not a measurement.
{"formula": "CaLaNiZn", "space_group": "Amm2", "property": "orbital make-up of the electronic states", "method": {"name": "r²SCAN, with Löwdin's projections of the states", "program": "our DFT code", "known_error": "In our tests on 61 crystals, our DFT code and VASP agreed within 0.05 eV on a centre and 1 point on a share nine times in ten, but another choice of orbitals often changes a share by 10 to 60% of itself, and typically moves a centre by 0.1 eV, or by 0.3 for an early metal's d and 0.7 for a metal's p."}, "notes": ["Our DFT code projects the states on free atoms' orbitals, made orthogonal by Löwdin's method, and our own script averages over energy, so counts and shares are approximate.", "A shell's centre is the mean energy of the middle 80% of its filled states, over all its element's atoms, and its marks are the means around their 10% and 90% points. Its count includes its share of the bonds, so a formally empty shell has one too.", "In our tests against measurement (in arXiv:1505.05245 and arXiv:2007.11150), r²SCAN put the d states of Zn and Cd 1.6 to 3.2 eV too high.", "Energies are from the Fermi level, and states are counted down to −12 eV, or −17 for La 5d and Zn 3d. A shell may have gaps between its marks, so its centre is a mean and needn't be a level. Weight in a distant band can pull a mark far out, and the centre too.", "Densities of states are of both spins, and are converged to about 5%, except beside narrow peaks and in dips. Those at the Fermi level are averaged over about 0.1 eV, so beside a steep edge they take in its tail.", "The rest of the states lies in shells that aren't named, such as most elements' outer s, or in no orbital, as between the atoms. Most metals' empty p shells aren't projected on, so their neighbours' counts and shares take in part of that weight.", "The empty d shell of Ca is projected on for the shares, and not for the counts.", "The d shells of Ca and La are wide enough to take in part of the neighbours' states, so their weight in the filled states and at the Fermi level can be too high.", "The f shell of La is empty in the free atom, so its count is mixed in from other states, and its weight in the filled states and at the Fermi level depends much on the projection."], "values": {"filled_shells": {"La 5d": {"electrons_per_atom": 2.6, "centre_eV": -1.67, "lower_mark_eV": -3.8, "upper_mark_eV": -0.2}, "La 4f": {"electrons_per_atom": 0.2, "centre_eV": -1.29, "lower_mark_eV": -2.8, "upper_mark_eV": -0.2}, "Ni 3d": {"electrons_per_atom": 8.9, "centre_eV": -1.74, "lower_mark_eV": -2.2, "upper_mark_eV": -1.3}, "Zn 3d": {"electrons_per_atom": 10.0, "centre_eV": -7.37, "lower_mark_eV": -7.4, "upper_mark_eV": -7.3}}, "states_at_the_fermi_level_per_eV_per_atom": 0.59, "mean_states_per_eV_per_atom_in_ranges_from_the_fermi_level": {"−1.5 to 0 eV": 0.75, "−0.3 to 0 eV": 0.69, "0 to 0.3 eV": 0.7, "0 to 1.5 eV": 0.99}, "shares_at_the_fermi_level_percent": {"La 5d": 40, "Ca 3d": 17, "Ni 3d": 12, "La 4f": 3, "the rest": 28}, "states_at_the_fermi_level_per_eV_per_atom_of_its_element": {"Ca 3d": 0.4, "La 5d": 0.95, "La 4f": 0.075, "Ni 3d": 0.29, "Zn 3d": 0.006}}, "structure": {"cell": {"a": 4.009, "b": 4.054, "c": 12.005}, "sites": [["Ca", "2a", 0, 0, 0], ["La", "2b", 0.5, 0, 0.2812], ["Ni", "2a", 0, 0, 0.7185], ["Zn", "2b", 0.5, 0, 0.5838]], "relaxed_in": "r²SCAN", "starting_structure": "a calculated one from the Alexandria database"}, "ground_state": {"method": "r²SCAN", "program": "our DFT code", "energy_above_hull_meV_per_atom": 41, "magnetic_order": "none"}, "notes_on_the_results": {"notes": ["Within 1.5 eV of the Fermi level the density of states, per eV and atom and averaged over about 0.1 eV, is highest (2.91) at the lower end of that range. Within 1.5 eV of the Fermi level it is lowest (0.26) at −1.20 eV."]}, "run_times": {"this_property": ["Our DFT code, r²SCAN single point with density of states, 2 runs (4 atoms, 9×9×9 k-mesh, 4,624-point k-mesh for the density of states): 26 to 35 s each on 16 vCPUs (AMD EPYC).", "Of these, the runs added for the analysis of the shells (methods run: r²SCAN) used 6.9 vCPU-minutes.", "Of these, the runs added for the analysis of the Fermi level (methods run: r²SCAN) used 9.3 vCPU-minutes.", "A calculation may also rest on runs that weren't added for it."]}}